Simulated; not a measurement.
{"formula": "BiO(IO3)", "space_group": "Pca2_1", "property": "an insulator's quasiparticle gap, as photoemission measures it", "method": {"name": "G₀W₀, starting from the crystal as relaxed in r²SCAN+rVV10", "program": "dft", "settings": {"start": "r²SCAN"}, "as_run": ["G₀W₀ from r²SCAN, by the DFT code, on the structure that r²SCAN+rVV10 relaxed in the DFT code, with the screening's full dependence on frequency and without spin–orbit coupling or phonons."], "by_quantity": ["band gap, least direct gap: G₀W₀ from r²SCAN"], "in_general": "One step of many-body perturbation theory corrects a starting functional's band edges for screened exchange and correlation. Excitons, phonons and spin–orbit coupling, which usually lower absorption edges, are left out. Started from r²SCAN it averaged 0.1 eV above 24 simple solids' measured gaps, and started from HSE06 0.3, scattering by 0.2. From r²SCAN, shallow filled d levels left gaps too narrow, by 1.4 eV in CuCl and 0.5 in ZnO, probably partly because our basis is incomplete. The DFT code calculates the quasiparticle levels. Our own scripts extrapolate them in plane waves and k-points, interpolate the corrections onto the crystal's denser bands, and for heavy atoms may estimate spin–orbit coupling from its effect in r²SCAN."}, "notes": ["G₀W₀ from r²SCAN, by the DFT code, on the structure that r²SCAN+rVV10 relaxed in the DFT code, with the screening's full dependence on frequency and without spin–orbit coupling or phonons."], "caution": "Some of these results are doubtful; see the notes after them.", "values": {"band_gap_by_G₀W₀_from_r²SCAN_in_eV": 3.91, "least_direct_gap_by_G₀W₀_from_r²SCAN_in_eV": 4.13, "excess_of_the_least_direct_gap_over_the_band_gap_by_G₀W₀_from_r²SCAN_in_eV": 0.21}, "structure": {"cell": {"a": 5.621, "b": 11.016, "c": 5.702}, "sites": [["Bi", "4a", 0.016, 0.1102, 0], ["I", "4a", 0.0021, 0.368, 0.4776], ["O", "4a", 0.1177, 0.2189, 0.3859], ["O", "4a", 0.1531, 0.7017, 0.227], ["O", "4a", 0.2398, 0.001, 0.7359], ["O", "4a", 0.2418, 0.4315, 0.1342]], "relaxed_in": "r²SCAN+rVV10", "starting_structure": "a measured one from the Crystallography Open Database"}, "notes_on_the_results": {"notes": ["Band gap by G₀W₀: 3.91 eV, indirect, from the zone-boundary point k = (0.5, 0.5, 0) to the zone-boundary point k = (0, 0.5, 0). The least direct gap is 4.13 eV, at the zone-boundary point k = (0, 0.5, 0). Here k is in the reciprocal axes of the conventional cell.", "In r²SCAN without rVV10, G₀W₀'s two edge states lie 2.82 eV apart. With bare exact exchange in place of r²SCAN's exchange and correlation they would lie 10.3 eV apart, so screening takes back 6.4 eV. The quasiparticles' weights Z are 0.76 at the top and 0.82 at the bottom.", "Convergence: 18 k-points, with the screening and the empty bands cut off at 100 eV, give an unconverged 3.51 eV. Extrapolating the mesh, from 8 and 18 points, changes that by 0.00 eV. Extrapolating the basis, by runs with harder PAW files and cutoffs of up to 260 eV on a coarser mesh, and by a remainder that is fitted to higher cutoffs in small cells, changes it by +0.41 eV. An edge lies between the mesh's points, where the correction is interpolated. The numerical error is about ±0.10 eV, mostly from the basis.", "Spin–orbit coupling narrows r²SCAN's gap by 0.23 eV, and with its effect on each edge G₀W₀ would give about 3.69 eV."], "on_the_method": {"caveats": ["An edge lies between the mesh's points, where the correction is interpolated. The numerical error is about ±0.10 eV, mostly from the basis."], "uncertainty_of_the_calculation": {"band gap": "0.1 eV"}}}, "run_times": {"this_calculation": ["G₀W₀@r²SCAN quasiparticle energies with their ground state, 4 runs (24 atoms): from 15 s (2 k-points, 914 bands, 100 eV screening cutoff) to 67 s (8 k-points, 914 bands, 100 eV screening cutoff) on 4 vCPUs (AMD EPYC), summing to 2.9 min.", "G₀W₀@r²SCAN quasiparticle energies with their ground state, 2 runs (24 atoms): 51 s (18 k-points, 914 bands, 100 eV screening cutoff) and 87 s (2 k-points, 3,489 bands, 260 eV screening cutoff) on 16 vCPUs.", "r²SCAN+rVV10 single point with band energies, 2 runs (24 atoms, 24 k-points): 16 s (bands at 4 k-points) and 17 s (bands at 7 k-points) on 4 vCPUs (AMD EPYC).", "r²SCAN single point (24 atoms, 24 k-points): 15 s on 4 vCPUs (AMD EPYC).", "r²SCAN single point (24 atoms, 120 k-points): 10 s on 16 vCPUs (AMD EPYC).", "r²SCAN single point with band energies, 3 runs (24 atoms, 24 k-points): from 13 s (bands at 48 k-points) to 21 s (bands at 61 k-points) on 16 vCPUs, summing to 54 s.", "r²SCAN single point with band energies (24 atoms, 24 k-points, bands at 4 k-points): 13 s on 4 vCPUs (AMD EPYC).", "r²SCAN+SOC single point with band energies (24 atoms, 24 k-points, with a search for the band edges over many further k-points): 33 s on 16 vCPUs (AMD EPYC).", "Together these used 78 vCPU-minutes."]}}